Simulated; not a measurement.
{"formula": "Mg2PdZnGa", "space_group": "P2_1/m", "property": "electric field gradients and quadrupole couplings", "method": {"name": "r²SCAN", "program": "our DFT code", "known_error": "In our tests on 74 crystals, 83 quadrupole couplings of various elements lay typically 10% from the measured ones, and within 25% four times in five, though small ones can be far off."}, "notes": ["The gradients are for atoms at rest. Vzz is the tensor's principal value of largest size. A coupling is the size of eQVzz/h, for the isotope's tabulated quadrupole moment Q (Stone, IAEA, INDC(NDS)-0833, 2021). A site's number counts its element's sites in the structure's order.", "The gradient at Pd is what is left of large parts that cancel. In our repeats of gradients over 0.3 × 10²¹ V/m² that passed our other checks, our DFT code's and VASP's sizes differed by over a quarter at 3 of 36 sites of Pd and 12 of 55 of Pt."], "caution": "Some of these results are doubtful; see the notes after them.", "structure": {"cell": {"a": 5.825, "b": 4.289, "c": 7.396, "beta": 113.37}, "sites": [["Mg", "2e", 0.0284, 0.25, 0.1907], ["Mg", "2e", 0.6044, 0.25, 0.4199], ["Pd", "2e", 0.6375, 0.25, 0.8082], ["Zn", "2e", 0.1068, 0.25, 0.6011], ["Ga", "2e", 0.3391, 0.25, 0.9829]], "relaxed_in": "r²SCAN", "starting_structure": "a calculated one from the Alexandria database"}, "values": {"sites": {"Mg1": {"Vzz_1e21_V_per_m2": 0.28, "asymmetry": 0.38, "isotope": "25Mg", "quadrupole_coupling_size_MHz": 1.34, "highest_NQR_line_MHz": 0.39}, "Mg2": {"Vzz_1e21_V_per_m2": 0.87, "asymmetry": 0.27, "isotope": "25Mg", "quadrupole_coupling_size_MHz": 4.21, "highest_NQR_line_MHz": 1.24}, "Pd": {"Vzz_1e21_V_per_m2": 2.8, "asymmetry": 0.01, "isotope": "105Pd", "quadrupole_coupling_size_MHz": 44.7, "highest_NQR_line_MHz": 13.4}, "Zn": {"Vzz_1e21_V_per_m2": 4.21, "asymmetry": 0.25, "isotope": "67Zn", "quadrupole_coupling_size_MHz": 12.4, "highest_NQR_line_MHz": 3.68}, "Ga": {"Vzz_1e21_V_per_m2": 6.86, "asymmetry": 0.29, "Vzz_axis": "at 64° to its shortest bond (to Pd)", "isotope": "69Ga", "quadrupole_coupling_size_MHz": 28.4, "highest_NQR_line_MHz": 14.4}}}, "ground_state": {"method": "r²SCAN", "program": "our DFT code", "energy_above_hull_meV_per_atom": 59, "magnetic_order": "none"}, "notes_on_the_results": {"notes": ["By Löwdin's projections, Ga's p orbital along the axis of Vzz holds 0.90 electrons, and the two across it 1.00 each on average. These counts move charge from anions to cations, so they compare only between sites with like neighbours, and to about 0.03 electron. In our tests an imbalance of under 0.2 electron followed the gradient poorly.", "At Mg1, Mg2, Pd and Zn, a coarser mesh of k-points may change the gradient by up to a quarter, or by 0.04 × 10²¹ V/m² where it is small."]}, "run_times": {"this_property": ["Our DFT code, r²SCAN single point with electric field gradients, 2 runs (10 atoms): 21 s (1,134 k-points) and 44 s (2,288 k-points) on 16 vCPUs (AMD EPYC).", "Our DFT code, r²SCAN single point (10 atoms, 504 k-points): 21 s on 16 vCPUs (AMD EPYC).", "Together these used 23 vCPU-minutes."]}}